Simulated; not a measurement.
{"formula": "Sr2P", "space_group": "P-3m1", "property": "one free layer's structure and bands, and the energy to peel it off the crystal", "method": {"name": "r²SCAN+rVV10", "program": "dft", "known_error": "In our tests its exfoliation energies lay within the wide scatter of measurements for three crystals and 35% under the one measurement for a fourth, and of gapless layers only graphene has been compared, whose work function it put 0.3 eV too low."}, "notes": ["The layer's values leave out spin–orbit coupling.", "The layer was relaxed with about 14 Å of vacuum between its images, keeping its symmetry, and wasn't tested for distortions or unstable vibrations. Its cell is converged to about 0.3% by its stress, with any steps made between relaxations in fixed cells.", "The space group and the ground state are the bulk crystal's, as are the sizes of the errors in the later notes, though their warnings about the method hold for the layer too."], "caution": "Some of these results are doubtful; see the notes after them.", "values": {"exfoliation_energy_meV_per_Å2": 44.6, "exfoliation_energy_meV_per_atom": 253, "exfoliation_energy_from_a_better_stacking_meV_per_Å2": 45.5, "layer_band_gap_eV": 0.0, "layer_states_at_fermi_level_per_eV_per_atom": 0.91, "layer_work_function_eV": 3.21, "layer_magnetic_order": "none", "layer_thickness_between_outermost_nuclei_Å": 3.15, "layer_strain_when_freed_percent": 0.0, "layer_spacing_in_the_crystal_Å": 7.48, "shortest_contact_between_layers_Å": 5.05}, "structure": {"free_layer": {"layer_group_in_its_standard_setting": "p-3m1", "cell": {"a": 4.437, "b": 4.437, "gamma": 120.0}, "columns": ["element", "x", "y", "height_Å"], "atoms": [["Sr", 0.3333, 0.6667, -1.576], ["Sr", 0.6667, 0.3333, 1.576], ["P", 0.0, 0.0, 0.0]], "relaxed_in": "r²SCAN+rVV10"}, "bulk_crystal": {"cell": {"a": 4.437, "c": 7.482}, "sites": [["Sr", "2d", "1/3", "2/3", 0.2089], ["P", "1a", 0, 0, 0]], "relaxed_in": "r²SCAN+rVV10", "starting_structure": "a calculated one from the Alexandria database"}}, "ground_state": {"method": "r²SCAN+rVV10", "program": "dft", "energy_above_hull_meV_per_atom": 79, "magnetic_order": "none"}, "notes_on_the_results": {"notes": ["Those differ slightly, which adds to the error of any difference between the runs, and can by itself fail a check.", "By an estimate from runs of rigid layers, the crystal would gain 0.9 meV/Å² by sliding its layers to another stacking.", "The shortest contact between the crystal's layers is Sr–Sr, which may be partly a chemical bond, unlike those in the van der Waals crystals of our tests.", "The remaining notes are on the crystal's structure and ground state.", "Another structure of this formula, one from OQMD in space group R-3m, lies 10 meV per atom below the crystal."]}, "run_times": {"this_property": ["r²SCAN+rVV10 single point, 4 runs (3 atoms, 1,521 k-points): 18 to 59 s each on 4 vCPUs (Intel Xeon), summing to 2.5 min.", "r²SCAN+rVV10 single point (3 atoms, 1,521 k-points): 48 s on 16 vCPUs (Intel Xeon).", "r²SCAN+rVV10 single point, 2 runs (3 atoms, 169 k-points, cell with vacuum): 17 to 24 s each on 4 vCPUs (Intel Xeon).", "r²SCAN+rVV10 relaxation in a fixed cell, 2 runs (3 atoms, 169 k-points, cell with vacuum, 3 steps): 53 to 67 s each on 4 vCPUs (Intel Xeon).", "r²SCAN+rVV10 single point with band energies (3 atoms, 169 k-points, bands at 111 k-points, cell with vacuum): 32 s on 4 vCPUs (Intel Xeon).", "Together these used 36 vCPU-minutes."]}}